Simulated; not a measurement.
{"formula": "Pd4Ag3Au", "space_group": "I4/mmm", "property": "Mössbauer parameters", "of": {"nucleus": "197Au"}, "method": {"name": "r²SCAN", "program": "dft", "known_error": "Those of linear gold(I) were 11 to 38% too small, and those of square-planar gold(III) up to 1.9 mm/s off, most of all where the measured one is near zero."}, "notes": ["Spin–orbit coupling is left out, which can move the gradients at and beside Au. In our tests it moved some heavy elements' by next to nothing, and Bi's in Bi₂Se₃ by over half."], "values": {"sites": {"Au": {"isomer_shift_mm_per_s": null, "quadrupole_splitting_mm_per_s": -0.52, "Vzz_1e21_V_per_m2": -4.94, "asymmetry": 0, "Vzz_axis": "along c"}}}, "structure": {"cell": {"a": 3.997, "c": 16.066}, "sites": [["Pd", "8g", 0, 0.5, 0.1251], ["Ag", "2a", 0, 0, 0], ["Ag", "4e", 0, 0, 0.25], ["Au", "2b", 0, 0, 0.5]], "relaxed_in": "r²SCAN", "starting_structure": "a calculated one from the Alexandria database"}, "ground_state": {"method": "r²SCAN", "program": "dft", "energy_above_hull_meV_per_atom": 12, "magnetic_order": "none"}, "notes_on_the_results": {"notes": ["The parameters are for atoms at rest. Velocities are for the γ ray of 77.3 keV. The splitting has the sign of eQVzz, for the ground level's tabulated quadrupole moment Q of +547 mb (Stone, IAEA, INDC(NDS)-0833, 2021).", "At Au the isomer shift comes out as +1.04 mm/s.", "By Löwdin's projections in the DFT code, Au's d orbitals hold 9.75 electrons, and dxy + dx²−y² − (dxz + dyz)/2 − dz² is 0.00, with z along the axis of Vzz. These counts move charge from anions to cations, so they compare only between sites with like neighbours, and to about 0.03 electron. A positive imbalance makes Vzz more positive, but uneven p orbitals, which aren't counted, often outweigh it.", "The isomer shift is against a source in Pt, from the density at the nucleus by a straight line that is fitted to the measured shifts of 12 sites. It misses those by nearly a fifth of their range, so the shift isn't given as a value."]}, "run_times": {"this_property": ["r²SCAN single point with electric field gradients (8 atoms, 3,087 k-points): 82 s on 4 vCPUs (Intel Xeon).", "r²SCAN single point with electric field gradients on a coarser k-mesh as a check (8 atoms, 1,600 k-points): 37 s on 4 vCPUs (Intel Xeon).", "r²SCAN single point (8 atoms, 675 k-points): 20 s on 4 vCPUs (AMD EPYC).", "Together these used 9.3 vCPU-minutes."]}}